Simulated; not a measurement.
{"formula": "CoPtCu", "space_group": "P4/nmm", "property": "magnetic ground state among collinear orders", "method": {"name": "r²SCAN", "program": "dft", "known_error": "On metals of V to Ni other than oxides and halides in our tests, it told rightly whether a magnet has a net moment or is an antiferromagnet in 82 of 96, made strong magnets' net moments 14% too large on average, and gave moments to 13 of 22 that have no magnetic order. Its competing phases and elements may have used any of our builds. Put on one zero, their energies agreed within 0.13 meV per atom in nine of ten, but about one magnetic run in fifty ended in another state."}, "notes": ["The moments are spins alone, and a site's is that within a sphere whose radius is about 0.4 of its atom's shortest bond.", "The values with spin–orbit coupling rest on a further run, with no atom moved and the spins started along c. All the others leave it out.", "Moments that are too large can reverse the polarisation's sign, as they do in iron.", "r²SCAN puts the magnetic metals Cr, Fe and Co too low in energy beside many of their compounds, so one that has been made can seem unstable, most of all where that element is among its competing phases.", "In our tests r²SCAN made most magnetic metals' net moments too large, a few by over half. A weak moment can be several times too large, and even a large one may not be real."], "caution": "Some of these results are doubtful; see the notes after them.", "values": {"magnetic_order": "ferromagnetic", "kind_of_order_is_decided_in_this_method": true, "net_moment_μB_per_formula_unit": 2.17, "magnetisation_T": 0.67, "site_moments_μB": {"Co": 2.1, "Pt": 0.21}, "spin_polarisation_at_fermi_level_percent": -43, "with_spin_orbit": {"sizes_of_spin_moments_μB": {"Co": 2.1, "Pt": 0.2}, "net_spin_moment_μB_per_formula_unit": 2.17}, "without_it_on_the_same_k_points": {"sizes_of_spin_moments_μB": {"Co": 2.11, "Pt": 0.21}, "net_spin_moment_μB_per_formula_unit": 2.18}, "list_of_orders": [{"order": "parallel spins", "energy_meV_per_magnetic_atom": 0}, {"order": "spins opposed in none of the Co–Co pairs at 2.47 Å, none at 2.69 Å and all at 9.13 Å", "energy_meV_per_magnetic_atom": 1.5}, {"order": "spins opposed in 1/4 of the Co–Co pairs at 2.47 Å, half at 2.69 Å and 3/4 at 9.13 Å", "energy_meV_per_magnetic_atom": 153}, {"order": "spins opposed in 1/4 of the Co–Co pairs at 2.47 Å, half at 2.69 Å and 1/4 at 9.13 Å", "energy_meV_per_magnetic_atom": 153}, {"order": "spins opposed in all of the Co–Co pairs at 2.47 Å, none at 2.69 Å and all at 9.13 Å", "energy_meV_per_magnetic_atom": 300}]}, "structure": {"origin_choice": 2, "cell": {"a": 2.691, "c": 10.488}, "sites": [["Co", "2c", 0.25, 0.25, 0.0752], ["Pt", "2c", 0.25, 0.25, 0.7526], ["Cu", "2c", 0.25, 0.25, 0.423]], "relaxed_in": "r²SCAN", "starting_structure": "a calculated one from the Alexandria database"}, "ground_state": {"method": "r²SCAN", "program": "dft", "energy_above_hull_meV_per_atom": 60}, "notes_on_the_results": {"notes": ["By their coarse meshes of k-points, the list's energies can be several meV off.", "The polarisation is averaged over about 0.1 eV, and is negative since it favours the minority spin.", "This is the lowest state found from ten collinear starts. The list's distances and energies, per Co, are from rougher runs with fewer k-points, on the structure relaxed from parallel spins. With the full k-points, and relaxed only where that promised a gain, the best other state lies 5.5 meV per Co higher. The list leaves out further states, from +253 up."]}}